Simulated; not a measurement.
{"formula": "Yb2Ti2O5Se2", "space_group": "C2/m", "property": "relaxed structure and formation energy", "method": {"name": "r²SCAN", "program": "our DFT code", "known_error": "On oxides and halides in our tests, it missed measured formation enthalpies by 0.07 eV per atom and volumes by 1% on average. Its competing phases and elements may have used any of our builds. Put on one zero, their energies agreed within 0.13 meV per atom in nine of ten, but about one magnetic run in fifty ended in another state."}, "notes": ["A learned potential took the relaxation's first steps, and DFT finished it. No distortion of lower symmetry was looked for, except any that an order of spins or orbitals brings, so the crystal may be unstable against one.", "The values with spin–orbit coupling rest on a further run, with no atom moved and the spins started along c. All the others leave it out. In our tests on six compounds, our DFT code and VASP differed by 0.01 eV per atom on average in the coupling's effect on the formation energy.", "The hull is built from a list of measured and predicted phases of these elements, in the same method. Most of those were relaxed by a learned potential and then loosely by DFT, which in a few left the potential's cell as it was.", "In our tests the cohesive energies of 22 transition metals missed by 0.4 eV per atom on average, and a compound carries its elements' errors in proportion.", "The states at the Fermi level are averaged over about 0.1 eV.", "A label such as O1 counts that element's sites, in the structure's order.", "r²SCAN binds trivalent Yb too weakly, by about 0.6 eV for each Yb atom beyond its usual error, and divalent YbCl₂ by 0.4, in our tests against measurement. It also puts Yb's filled 4f levels too high, which narrows the gap of a compound of divalent Yb or closes it.", "r²SCAN can give a metal moments that are too large, or that the real one lacks, and can choose the wrong order."], "caution": "Some of these results are doubtful; see the notes after them.", "values": {"formation_energy_eV_per_atom": -2.912, "energy_above_hull_meV_per_atom": 30, "cohesive_energy_eV_per_atom": 5.88, "band_gap_eV": 0.0, "states_at_fermi_level_per_eV_per_atom": 0.65, "unenhanced_sommerfeld_coefficient_mJ_per_K2_per_mol_of_atoms": 1.54, "density_g_per_cm3": 6.64, "volume_Å3_per_atom": 15.45, "magnetic_order": "antiferromagnetic", "kind_of_order_is_decided_in_this_method": false, "net_moment_μB_per_formula_unit": 0.0, "formation_energy_with_spin_orbit_eV_per_atom": -2.933, "band_gap_with_spin_orbit_eV": 0.0, "states_at_fermi_level_with_spin_orbit_per_eV_per_atom": 0.86, "dimensions_of_bonding": 3, "is_polar": false, "nearest_neighbours_Å": {"Ti–O": 1.8, "Yb–O": 2.39, "Yb–Se": 2.88}, "neighbours": {"Yb": "4 O (2 at 2.39 and 2 at 2.40 Å) and 5 Se (4 at 2.88 to 2.91 and 1 at 3.29 Å)", "Ti": "5 O (1 at 1.80, 2 at 1.94 and 2 at 1.95 Å) and 1 Se at 3.09 Å", "O1": "2 Ti at 1.80 Å (180° apart)", "O2": "2 Ti at 1.94 and 1.95 Å (151° apart) and 2 Yb at 2.39 and 2.40 Å", "Se": "5 Yb (4 at 2.88 to 2.91 and 1 at 3.29 Å) and 1 Ti at 3.09 Å"}, "shortest_distances_of_other_pairs_Å": {"Yb–Ti": 3.31, "Ti–Ti": 3.6, "Yb–Yb": 3.77}, "lowest_mixture_of_other_formulas": [{"formula": "TiO2", "space_group": "I4_1/amd", "share_of_atoms": 0.364, "formation_energy_eV_per_atom": -3.326, "structure_is_from": "the Materials Project"}, {"formula": "Yb2Ti2O7", "space_group": "Fd-3m", "share_of_atoms": 0.333, "formation_energy_eV_per_atom": -3.444, "structure_is_from": "the Materials Project"}, {"formula": "Yb3Se4", "space_group": "C2/m", "share_of_atoms": 0.283, "formation_energy_eV_per_atom": -2.066, "structure_is_by_analogy": true}, {"formula": "Se", "share_of_atoms": 0.02}], "energy_above_that_mixture_meV_per_atom": 30}, "structure": {"cell": {"a": 5.335, "b": 5.336, "c": 12.221, "beta": 102.33}, "sites": [["Yb", "4i", 0.3469, 0, 0.6851], ["Ti", "4i", 0.0735, 0, 0.1506], ["O", "2a", 0, 0, 0], ["O", "8j", 0.1554, 0.2504, 0.809], ["Se", "4i", 0.2022, 0, 0.4097]], "relaxed_in": "r²SCAN", "before_relaxation": {"source": "a calculated one from the Alexandria database", "space_group": "C2/m", "cell": {"a": 5.36, "b": 5.36, "c": 12.306, "beta": 93.77}, "sites": [["Yb", "4i", 0.4419, 0, 0.6968], ["Ti", "4i", 0.0229, 0, 0.1474], ["O", "2a", 0, 0, 0], ["O", "8j", 0.2199, 0.2525, 0.8091], ["Se", "4i", 0.0851, 0, 0.4141]]}}, "notes_on_the_results": {"notes": ["The crystal's relaxation moved far from the starting structure.", "The crystal's structure is within 0.1 Å of space group I4/mmm.", "Through its 4 O and 5 Se, Yb shares faces with 4 Yb and 4 Ti, edges with 4 Yb, and corners with 4 Yb and 1 Ti. Through its 5 O and 1 Se, Ti shares faces with 4 Yb, and corners with 1 Yb and 5 Ti (Ti–O–Ti 151 to 180°).", "The strongest bonds, judged by their lengths, form a three-dimensional network, which would be layers without the Yb–Se bonds of 3.29 Å or more.", "The formation energy is relative to fcc Yb, ω-Ti (lower in r²SCAN than its usual form), O₂ molecules and trigonal Se.", "The TiO₂ in the mixture lies 14 meV per atom below its usual form, which is in space group P4_2/mnm (COD 9001681).", "No other structure of this formula was found to lie lower.", "The magnetic order is undecided, since the lowest states are too close to rank with confidence.", "Spin–orbit coupling's change in the states at the Fermi level is so large that it may come from a sharp peak in the density of states, and is then unreliable.", "With an open 4f shell on Yb, the crystal may really have a gap: in our tests r²SCAN left none in NaYbS₂, to which HSE06 gave 2.2 eV."]}, "run_times": {"relaxation_and_ground_state": ["The learned potential PET-MAD, first guess at the structure, which DFT may not use (11 atoms): 13 s on 4 vCPUs (AMD EPYC).", "Our DFT code, r²SCAN single point, 11 runs (11 atoms): from 12 s (120 k-points, light settings) to 42 s (120 k-points, spin-polarised, light settings) on 4 vCPUs (Intel Xeon), summing to 5.3 min.", "Our DFT code, r²SCAN single point, 10 runs (22 atoms, 60 k-points, spin-polarised, light settings): 12 to 46 s each on 16 vCPUs (Intel Xeon), summing to 3.9 min.", "Our DFT code, r²SCAN relaxation, 9 runs: from 19 s (11 atoms, 256 k-points, 7 steps) to 2.7 min (22 atoms, 128 k-points, spin-polarised, 6 steps) on 16 vCPUs (Intel Xeon), summing to 11 min.", "Our DFT code, r²SCAN single point with band energies (22 atoms, 288 k-points, bands at 177 k-points, spin-polarised): 4.9 min on 16 vCPUs (Intel Xeon).", "Our DFT code, r²SCAN single point with density of states (22 atoms, 60 k-points, 480-point k-mesh for the density of states, spin-polarised): 65 s on 16 vCPUs (Intel Xeon).", "Our DFT code, r²SCAN+SOC single point with density of states (22 atoms, 60 k-points, 480-point k-mesh for the density of states): 23 min on 16 vCPUs (Intel Xeon).", "Together these used 12 vCPU-hours."]}}